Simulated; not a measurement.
{"title": "Ge in place of Ga, by its depth in H-covered GaP(001)-2×2", "sort": "surface segregation", "process": "epitaxy on GaP from the vapour, or its doping, pretreatment or contamination", "equation": "Ge (deep) + Ga (shallow) → Ge (shallow) + Ga (deep)", "surface": "H-covered GaP(001)-2×2: rows of P dimers. One atom of each dimer bears H.", "series": [{"series": "surface segregation, as the dopant changes (its sublattice: cation sites; crystal: GaP; face: (001)-2×2; cover: H)", "what_changes": "the dopant", "here": "Ge"}, {"series": "surface segregation, as the crystal changes (dopant: Ge; its sublattice: cation sites; face: (001)-2×2; cover: H)", "what_changes": "the crystal", "here": "GaP"}], "method": {"slab": "The slab has 15 atomic layers, and was built at the bulk's r²SCAN+rVV10 lattice constants. Its lowest two layers are held, as is the underside's ending of H on three dangling bonds in four. The top's reconstruction and cover were chosen, and weren't tested against others. The dopant was relaxed from the lattice's sites, and from those with four neighbours in the lattice also with one bond stretched. No other form, such as an interstitial, was searched for. For this record DFT relaxed all but the 28 held atoms of the slab's 136 (Ga₅₅GeP₆₄H₁₆), in a periodic cell of 10.87 by 10.87 Å at 90° (1.18 nm²) that is 32.5 Å high.", "dft": "Plane-wave PAW DFT in our DFT code, with a cutoff of 510 eV (around which the plane waves fade out), a 2×2 mesh of k-points shifted from Γ by 0.5 and 0.5 of a step, Gaussian smearing of 0.02 eV and a dipole correction. Structures were converged on r²SCAN+rVV10's own forces, to 0.03 eV/Å unless a doubt says otherwise, by our optimiser, in which a learned potential only chooses the next point. Each energy is then a single point with a search for lower electronic states, magnetic ones included. The values in HSE06-D3(BJ), rev-vdW-DF2 and RPBE are such single points on r²SCAN+rVV10's structures, and not those methods' own minima or saddles. RPBE has no dispersion term, so can put a state that dispersion binds, as it does a large adsorbed molecule, far too high.", "search": "Each slab was relaxed by DFT from the built lattice, with no search for rebuilt forms, so a lower form may exist.", "warnings": "The optimiser's points go through the program's interface for dynamics, which can warn of a trajectory's energy whenever the search jumps to an unrelated structure. A real change of electronic state at a given structure shows against its single point, and is then listed as a doubt."}, "known_errors": ["This sort of step missed our check against measurements. Against 6 measured segregation enthalpies on Si(001) and Ge(001), r²SCAN+rVV10 was off by 0.29 eV on average (53% of their mean size), and too low in 4. On the same structures the error was 0.30 eV (53%) in HSE06-D3(BJ), 0.26 eV (47%) in rev-vdW-DF2, 0.28 eV (51%) in RPBE. Of 9 differences over 0.3 eV between those cases, r²SCAN+rVV10 had the right sign in 8, and was off by 0.39 eV (72%) on average. The references are all one laboratory's, from growth that may not have reached equilibrium, and no compound was checked.", "On our structures, mostly of non-metals, VASP's single points repeated 133 of r²SCAN+rVV10's barriers to 0.008 eV on average (1% of their mean size), and 159 reaction energies to 0.012 eV (1%). A finer k-mesh moved such values by under 0.01 eV on average (under 1%), and by 0.17 eV at most.", "Segregation energies can depend more on the k-mesh than that average, where the dopant gives a carrier. A dopant can also give its carrier to the surface's own states, and its energy then needn't have levelled off by the deep reference's layer.", "Energies are electronic ones, extrapolated to no smearing, with no zero-point, thermal or entropy terms and no spin–orbit coupling. They hold for this slab and coverage, and the slab's size wasn't varied for this case."], "values": [{"quantity": "segregation energy to the second atomic layer", "definition": "The neutral slab's energy with the Ge atom there, less that with it in the tenth atomic layer, so it's negative where the shallower site is favoured. There is one Ge atom to 118 Å² of the face, so neither state is the dilute bulk's. Where a layer has several such sites, the lowest counts.", "eV": {"r²SCAN+rVV10": -0.46, "HSE06-D3(BJ)": -0.48, "rev-vdW-DF2": -0.39, "RPBE": -0.42}, "agreement": "The slab's 3 methods with dispersion agree on the sign, and span 0.09 eV, or 20% of r²SCAN+rVV10's value. RPBE, without dispersion, has the same sign as r²SCAN+rVV10."}, {"quantity": "segregation energy to the fourth atomic layer", "definition": "As for the value before, at this site.", "eV": {"r²SCAN+rVV10": -0.12, "HSE06-D3(BJ)": -0.1, "rev-vdW-DF2": -0.13, "RPBE": -0.16}, "agreement": "The slab's 3 methods with dispersion agree on the sign, and span 0.03 eV, or 25% of r²SCAN+rVV10's value. RPBE, without dispersion, has the same sign as r²SCAN+rVV10."}, {"quantity": "segregation energy to the sixth atomic layer", "definition": "As for the value before, at this site.", "eV": {"r²SCAN+rVV10": -0.04, "HSE06-D3(BJ)": -0.04, "rev-vdW-DF2": -0.04, "RPBE": -0.04}, "agreement": "The slab's 3 methods with dispersion agree on the sign, and span 0.00 eV. RPBE, without dispersion, has the same sign as r²SCAN+rVV10."}, {"quantity": "segregation energy to the eighth atomic layer", "definition": "As for the value before, at this site.", "eV": {"r²SCAN+rVV10": -0.04, "HSE06-D3(BJ)": -0.03, "rev-vdW-DF2": -0.06, "RPBE": -0.06}, "agreement": "The slab's 3 methods with dispersion agree on the sign, and span 0.03 eV. RPBE, without dispersion, has the same sign as r²SCAN+rVV10."}], "states": {"about": "All of these are r²SCAN+rVV10's, unless a key names another method. An atom's number is its place in the cell, and a bonded neighbour is any atom within about 1.3 times the sum of the covalent radii, which at a saddle can be a mere contact. Bader's charges are left out where their basins were doubtful, and on a slab with covalent bonds between like atoms, where their signs can mislead. Löwdin's are on another scale, and are too positive by the electrons that their orbitals miss, as their mean shows. Atoms' moments are Hirshfeld's. A slab's gap and edges are those of the whole thin slab at its k-points, surface states and underside included, so they aren't the material's own. Those points omit Γ, so they can overstate even the slab's gap, and serve only to compare states. The dipole is the whole cell's, and is positive where its positive end is on top.", "each": [{"state": "Ge in the second atomic layer", "formula": "Ga₅₅GeP₆₄H₁₆", "forms_relaxed_by_dft": 2, "bonded_neighbours_Å": {"Ge12": "P19 2.37, P1 2.42, P4 2.45, P18 2.60"}, "loewdin_charges_e": {"Ge12": 0.15, "mean of all atoms": 0.03}, "moments_muB": {"cell": 1.0, "P18": 0.23, "Ge12": 0.21, "P1": 0.11}, "gap_eV": {"r²SCAN+rVV10": 0.5, "HSE06-D3(BJ)": 0.79}, "band_edges_from_the_vacuum_eV": {"r²SCAN+rVV10": {"highest_filled": -4.09, "lowest_empty": -3.59}, "HSE06-D3(BJ)": {"highest_filled": -4.17, "lowest_empty": -3.38}}, "dipole_e_Å": -0.23, "positions_Å": "P1 3.45 2.01 26.09; P4 6.09 4.93 25.79; Ge12 5.31 2.84 24.78; P18 6.89 1.34 23.36; P19 4.15 4.09 23.13"}, {"state": "Ge in the fourth atomic layer", "formula": "Ga₅₅GeP₆₄H₁₆", "forms_relaxed_by_dft": 4, "bonded_neighbours_Å": {"Ge28": "P36 2.45, P34 2.45, P20 2.49, P18 2.49"}, "loewdin_charges_e": {"Ge28": 0.2, "mean of all atoms": 0.03}, "moments_muB": {"cell": 1.0, "Ge28": 0.15, "P18": 0.14, "P20": 0.13, "P36": 0.11}, "gap_eV": {"r²SCAN+rVV10": 0.32, "HSE06-D3(BJ)": 0.58}, "band_edges_from_the_vacuum_eV": {"r²SCAN+rVV10": {"highest_filled": -3.78, "lowest_empty": -3.46}, "HSE06-D3(BJ)": {"highest_filled": -3.81, "lowest_empty": -3.23}}, "dipole_e_Å": -0.25, "positions_Å": "P18 6.80 1.35 23.57; P20 9.60 4.15 23.55; Ge28 8.18 2.77 22.06; P34 9.52 1.44 20.50; P36 6.87 4.09 20.47"}, {"state": "Ge in the sixth atomic layer", "formula": "Ga₅₅GeP₆₄H₁₆", "forms_relaxed_by_dft": 2, "bonded_neighbours_Å": {"Ge44": "P50 2.38, P36 2.40, P33 2.40, P51 2.46"}, "loewdin_charges_e": {"Ge44": 0.2, "mean of all atoms": 0.03}, "moments_muB": {"cell": 1.0, "P51": 0.15, "Ge44": 0.14}, "gap_eV": {"r²SCAN+rVV10": 0.24, "HSE06-D3(BJ)": 0.46}, "band_edges_from_the_vacuum_eV": {"r²SCAN+rVV10": {"highest_filled": -3.53, "lowest_empty": -3.29}, "HSE06-D3(BJ)": {"highest_filled": -3.5, "lowest_empty": -3.04}}, "dipole_e_Å": -0.25, "positions_Å": "P33 4.20 1.27 20.57; P36 6.96 4.04 20.55; Ge44 5.49 2.73 19.18; P50 6.86 1.38 17.77; P51 4.07 4.17 17.78"}, {"state": "Ge in the eighth atomic layer", "formula": "Ga₅₅GeP₆₄H₁₆", "forms_relaxed_by_dft": 4, "bonded_neighbours_Å": {"Ge62": "P68 2.42, P69 2.42, P51 2.42, P54 2.43"}, "loewdin_charges_e": {"Ge62": 0.2, "mean of all atoms": 0.03}, "moments_muB": {"cell": 1.0, "Ge62": 0.14, "P54": 0.11}, "gap_eV": {"r²SCAN+rVV10": 0.22, "HSE06-D3(BJ)": 0.44}, "band_edges_from_the_vacuum_eV": {"r²SCAN+rVV10": {"highest_filled": -3.57, "lowest_empty": -3.35}, "HSE06-D3(BJ)": {"highest_filled": -3.53, "lowest_empty": -3.09}}, "dipole_e_Å": -0.28, "positions_Å": "P51 4.09 4.09 17.91; P54 6.88 6.87 17.91; Ge62 5.48 5.48 16.49; P68 6.86 4.10 15.06; P69 4.10 6.86 15.06"}, {"state": "Ge in the tenth atomic layer", "formula": "Ga₅₅GeP₆₄H₁₆", "forms_relaxed_by_dft": 2, "bonded_neighbours_Å": {"Ge76": "P83 2.39, P68 2.41, P65 2.41, P82 2.43"}, "loewdin_charges_e": {"Ge76": 0.2, "mean of all atoms": 0.03}, "moments_muB": {"cell": 1.0, "Ge76": 0.14, "P82": 0.13}, "gap_eV": {"r²SCAN+rVV10": 0.24, "HSE06-D3(BJ)": 0.47}, "band_edges_from_the_vacuum_eV": {"r²SCAN+rVV10": {"highest_filled": -3.48, "lowest_empty": -3.24}, "HSE06-D3(BJ)": {"highest_filled": -3.45, "lowest_empty": -2.98}}, "dipole_e_Å": -0.26, "positions_Å": "P65 4.04 1.40 15.13; P68 6.84 4.19 15.12; Ge76 5.48 2.75 13.74; P82 6.87 1.35 12.31; P83 4.11 4.15 12.38"}]}, "run_times": ["r²SCAN+rVV10 relaxation in our DFT code, with the learned potential PET-MAD choosing the steps, 14 runs (136 atoms): 498 to 1,900 s each on 16 vCPUs (AMD EPYC, Intel Xeon).", "r²SCAN+rVV10 single point in our DFT code, with a search for lower electronic states, 14 runs (136 atoms): 244 to 1,024 s each on 16 vCPUs (AMD EPYC, AMD EPYC 9755, Intel Xeon, Intel Xeon 6975P-C).", "rev-vdW-DF2 single point in our DFT code, with a search for lower electronic states, 5 runs (136 atoms): 361 to 1,003 s each on 16 vCPUs (AMD EPYC, AMD EPYC 9755, Intel Xeon).", "RPBE single point in our DFT code, with a search for lower electronic states, 5 runs (136 atoms): 333 to 773 s each on 16 vCPUs (AMD EPYC, Intel Xeon).", "HSE06-D3(BJ) single point in our DFT code, with a search for lower electronic states, 5 runs (136 atoms): 573 to 891 s each on 32 vCPUs (AMD EPYC, AMD EPYC 9755)."]}